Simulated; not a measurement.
{"material": "amorphous SiO₂/largely crystalline HfO₂ with an oxide layer of 75% Pm and 25% Ce", "family": "dipole layers between amorphous silica and largely crystalline hafnia", "design": {"dopant": "Ce", "codopant": "Pm", "share": 75}, "added_cations_1e14_per_cm2": {"Ce": 1.81, "Pm": 5.44}, "method": "Learned potentials made this structure. NEP89 quenched the two films, and PET-MAD relaxed them, and then, with every mass set to 25 u, melted the middle of the stack at 5000 K, held it at 3200 K for 4.5 ps, cooled it to 1400 K in 9 ps and then to 100 K, and relaxed it. r²SCAN in our DFT code at 500 eV (PAW, Γ point, dipole correction) then relaxed it for up to 12 steps, towards 0.12 eV/Å. Atoms tagged 0 stayed where the potentials put them, and those tagged 2 moved as one body. The undoped stacks' and crystalline oxides' values were calculated beforehand in our DFT code, with the same PAW files. A threshold shift is the vacuum step of a blank, which is the same stack with a layer of HfO₂, less this stack's. The learned potential is poor for open 4f shells, so it melted La in place of Pm, and only the DFT relaxation tells the two apart. There Pm is trivalent, with its 4f electrons held in the core, so their levels are left out of the gap.", "check_against_measurements": "This method missed its check: for six elements, differences between mean shifts were 0.32 V off, where 0.25 was allowed and predicting no change gives 0.44. That supports a large change's direction, and not its size. The other quantities are unchecked. No measured shift was compared for Ce. No measured shift was compared for Pm.", "limits": "There is no silicon channel, gate metal or fixed charge, and the layer was put at the interface by hand. The potentials have no explicit long-range electrostatics. PET-MAD's energies favour large dipoles more than r²SCAN's do, so it probably exaggerates differences between layers. The slab's free faces can set its gap. The melt's height is fixed by an assumed volume for each oxide, which the added thickness mostly repeats.", "note": "This is one small glass. Its step scatters from glass to glass by 0.6 to 1.2 V, depending on the layer, so only the mean of many is a prediction. A state's shares are as our DFT code divides it among the atoms, and another division would give other shares.", "caution": "Some of these results are doubtful; see the notes after them.", "zero_of_the_shifts": "The blank only adds HfO₂ to HfO₂, which should shift nothing, yet its vacuum step lies 0.26 ± 0.05 V from that of the stack with no layer, for an unknown cause. So the zero of these shifts is unsure by about that much, and those from the blank were mostly more negative than the measured ones.", "threshold_shift_of_all_cells_V": {"mean": -0.546, "standard_error": 0.064, "cells": 127, "mean_from_the_stack_with_no_layer": -0.279}, "r2SCAN": {"vacuum_step_hafnia_less_silica_eV": -1.136, "slab_gap_eV": 0.983, "highest_filled_state_shares": {"O": 0.93, "Si": 0.0, "Hf": 0.04, "Pm": 0.02, "Ce": 0.0}, "lowest_empty_state_shares": {"O": 0.05, "Si": 0.0, "Hf": 0.0, "Pm": 0.0, "Ce": 0.95}, "threshold_shift_V": -0.448, "largest_force_left_eV_per_angstrom": 0.095, "dopants": {"Ce": {"effective_coordination_number": 5.46, "oxygen_bond_angstrom": 2.258, "share_of_its_oxygens_on_Si": 0.5, "share_of_its_oxygens_on_Hf": 0.58}, "Pm": {"effective_coordination_number": 5.43, "oxygen_bond_angstrom": 2.356, "share_of_its_oxygens_on_Si": 0.32, "share_of_its_oxygens_on_Hf": 0.68}}, "Si_O_Si_bridges": 42, "oxygens_on_one_Si": 12, "O_O_bonds": 0}, "structure_from_the_learned_potentials": {"cell_angstrom": [10.5, 10.5, 30.0], "elements": "O O Si O O O O Si O O O Si O O O Si O Si Si O O O O O O O Si O Si Si O O O Si O O Si O Si O Si O O O O Si O O Si O Si O O O O Si O O Si O O Si Si O O Si Si O Si Si O O O Hf O Hf O Hf Hf Hf Hf Hf O O O O O Hf O O O O O O O Hf O Hf O Hf O Hf O O Hf O Hf O Hf O O O Hf O O O O Hf O O O O O Hf O Hf Hf O O O Hf O Hf O O O O Hf O Hf O O O O Pm Ce O O O O O Pm Pm O Ce Pm O O O O O Pm Pm O O", "tags": "011101100111100111110100110110010101000001100110000011000111101100001101111222121222221211121211222122211122121111222122121211211211111122222121111111111111111111111", "positions_angstrom": [[8.967, 6.445, 8.53], [0.696, 1.601, 19.938], [2.856, 3.358, 11.858], [5.023, 6.884, 9.966], [9.405, 0.626, 8.416], [0.118, 1.024, 16.594], [9.158, 4.992, 10.633], [9.169, 3.607, 6.661], [5.308, 5.463, 5.702], [5.978, 2.152, 13.823], [8.098, 8.664, 13.034], [7.494, 8.795, 11.587], [2.918, 6.651, 17.186], [7.286, 8.563, 8.294], [1.901, 3.538, 7.943], [9.856, 1.23, 12.205], [7.972, 10.042, 10.592], [2.044, 4.375, 9.302], [9.39, 10.232, 9.791], [2.706, 9.485, 10.018], [4.008, 9.13, 7.783], [3.607, 4.771, 9.486], [6.119, 5.39, 8.135], [0.86, 5.498, 9.203], [4.239, 2.899, 11.114], [4.291, 0.471, 11.981], [3.455, 10.267, 8.778], [8.305, 1.068, 12.893], [2.315, 8.788, 11.437], [6.698, 5.622, 6.583], [3.082, 10.198, 5.621], [10.345, 0.215, 11.028], [2.336, 0.606, 7.954], [3.656, 7.26, 15.836], [7.866, 4.524, 6.236], [2.428, 2.104, 12.77], [9.377, 0.523, 6.789], [7.292, 7.122, 6.227], [1.704, 3.716, 6.34], [3.676, 7.601, 5.487], [1.979, 0.696, 6.36], [2.062, 9.924, 12.574], [3.52, 7.774, 11.93], [3.804, 6.419, 7.667], [4.608, 0.813, 9.301], [7.024, 2.066, 12.625], [5.865, 8.802, 11.562], [8.884, 2.026, 6.337], [8.414, 7.812, 9.204], [9.402, 3.874, 8.246], [4.685, 5.792, 8.858], [0.396, 0.261, 6.212], [1.749, 3.564, 10.673], [2.954, 4.69, 12.78], [2.661, 4.949, 5.778], [9.754, 5.168, 9.151], [0.123, 4.007, 5.979], [9.727, 2.579, 11.324], [3.051, 0.63, 13.033], [5.677, 6.277, 12.449], [7.879, 7.482, 10.673], [7.172, 8.71, 6.66], [9.156, 3.978, 11.845], [6.451, 1.696, 11.147], [8.358, 9.813, 6.291], [4.127, 9.036, 6.166], [3.829, 6.07, 6.084], [2.122, 2.226, 5.784], [5.06, 7.394, 11.503], [4.887, 1.431, 10.822], [5.762, 9.239, 5.994], [9.76, 8.746, 9.274], [0.215, 7.992, 17.28], [9.41, 4.316, 14.967], [7.548, 10.323, 15.497], [3.887, 9.436, 22.978], [0.386, 5.555, 24.458], [2.134, 1.599, 24.081], [0.153, 8.542, 19.22], [7.383, 4.192, 22.988], [5.474, 5.51, 20.357], [2.136, 6.852, 24.086], [9.126, 5.602, 22.506], [7.388, 8.0, 24.513], [9.123, 0.351, 22.495], [0.385, 7.997, 24.509], [6.124, 7.222, 19.613], [0.385, 4.189, 22.983], [7.37, 9.777, 20.864], [8.968, 7.511, 19.904], [2.526, 1.683, 17.653], [5.638, 8.321, 22.697], [5.355, 4.417, 18.7], [2.134, 5.601, 22.503], [2.097, 4.113, 18.643], [9.238, 0.77, 15.105], [7.383, 2.747, 24.511], [7.385, 9.438, 22.978], [9.132, 3.075, 22.694], [9.226, 5.56, 20.254], [9.134, 8.322, 22.694], [0.384, 9.437, 22.98], [7.38, 0.305, 24.452], [0.319, 4.447, 20.903], [7.438, 8.598, 18.959], [1.962, 9.561, 18.788], [9.131, 1.601, 24.08], [5.633, 3.075, 22.697], [2.198, 0.348, 20.352], [5.636, 5.604, 22.504], [3.929, 9.659, 20.849], [8.469, 2.657, 15.637], [0.656, 2.428, 17.911], [7.2, 1.782, 20.076], [3.887, 0.302, 24.451], [2.137, 3.072, 22.691], [0.385, 2.745, 24.504], [9.083, 0.905, 20.209], [5.632, 0.352, 22.493], [3.886, 7.996, 24.508], [9.239, 2.243, 18.669], [2.135, 8.322, 22.694], [9.253, 5.088, 18.346], [5.637, 6.851, 24.091], [7.418, 8.006, 17.165], [3.896, 2.909, 18.53], [5.633, 1.598, 24.081], [5.342, 2.213, 17.307], [3.868, 4.153, 20.875], [0.377, 0.304, 24.451], [5.719, 0.481, 20.396], [4.807, 6.279, 15.374], [2.173, 5.236, 20.391], [1.082, 7.732, 11.636], [2.424, 7.471, 14.759], [0.458, 9.68, 20.901], [7.382, 5.555, 24.468], [9.134, 6.852, 24.09], [3.882, 2.744, 24.51], [3.885, 4.188, 22.985], [2.132, 0.349, 22.498], [4.08, 8.773, 16.333], [3.885, 5.554, 24.46], [3.663, 6.573, 20.238], [5.447, 0.418, 15.83], [1.445, 6.33, 13.189], [10.081, 4.561, 13.043], [0.927, 6.656, 19.539], [0.089, 1.334, 13.614], [9.137, 9.944, 18.867], [0.332, 3.866, 16.454], [4.044, 8.26, 18.784], [8.448, 7.898, 15.174], [5.818, 9.936, 18.678], [0.803, 5.912, 17.236], [1.634, 9.817, 16.008], [7.686, 3.626, 12.517], [10.494, 6.122, 15.114], [3.381, 0.423, 14.585], [7.78, 5.349, 15.091], [7.428, 4.707, 20.702], [5.711, 4.766, 13.999], [7.422, 3.381, 17.962], [3.949, 1.575, 20.004], [10.18, 9.471, 14.985]]}, "structure_after_r2SCAN": {"cell_angstrom": [10.5, 10.5, 30.0], "elements": "O O Si O O O O Si O O O Si O O O Si O Si Si O O O O O O O Si O Si Si O O O Si O O Si O Si O Si O O O O Si O O Si O Si O O O O Si O O Si O O Si Si O O Si Si O Si Si O O O Hf O Hf O Hf Hf Hf Hf Hf O O O O O Hf O O O O O O O Hf O Hf O Hf O Hf O O Hf O Hf O Hf O O O Hf O O O O Hf O O O O O Hf O Hf Hf O O O Hf O Hf O O O O Hf O Hf O O O O Pm Ce O O O O O Pm Pm O Ce Pm O O O O O Pm Pm O O", "tags": "011101100111100111110100110110010101000001100110000011000111101100001101111222121222221211121211222122211122121111222122121211211211111122222121111111111111111111111", "positions_angstrom": [[8.967, 6.445, 8.53], [0.991, 1.721, 19.798], [2.896, 3.336, 11.814], [5.016, 6.929, 9.924], [9.405, 0.626, 8.416], [0.659, 1.139, 16.436], [9.164, 5.027, 10.633], [9.169, 3.607, 6.661], [5.308, 5.463, 5.702], [6.107, 2.264, 13.835], [8.145, 8.675, 13.015], [7.502, 8.788, 11.587], [3.351, 6.78, 17.166], [7.286, 8.563, 8.294], [1.901, 3.538, 7.943], [9.852, 1.254, 12.139], [7.954, 10.036, 10.575], [2.039, 4.369, 9.302], [9.383, 10.228, 9.787], [2.736, 9.526, 10.053], [4.008, 9.13, 7.783], [3.586, 4.805, 9.505], [6.119, 5.39, 8.135], [0.86, 5.498, 9.203], [4.249, 2.9, 11.03], [4.456, 0.505, 11.986], [3.455, 10.267, 8.778], [8.33, 1.053, 12.827], [2.385, 8.852, 11.478], [6.698, 5.622, 6.583], [3.082, 10.198, 5.621], [10.36, 0.178, 11.028], [2.336, 0.606, 7.954], [4.0, 7.305, 15.738], [7.866, 4.524, 6.236], [2.559, 2.11, 12.796], [9.377, 0.523, 6.789], [7.292, 7.122, 6.227], [1.704, 3.716, 6.34], [3.676, 7.601, 5.487], [1.979, 0.696, 6.36], [2.25, 9.951, 12.669], [3.525, 7.726, 11.92], [3.804, 6.419, 7.667], [4.608, 0.813, 9.301], [7.106, 2.108, 12.598], [5.876, 8.736, 11.636], [8.884, 2.026, 6.337], [8.414, 7.812, 9.204], [9.402, 3.874, 8.246], [4.685, 5.792, 8.858], [0.396, 0.261, 6.212], [1.752, 3.526, 10.66], [2.97, 4.699, 12.695], [2.661, 4.949, 5.778], [9.754, 5.168, 9.151], [0.123, 4.007, 5.979], [9.712, 2.554, 11.175], [3.258, 0.676, 13.071], [5.656, 6.129, 12.344], [7.881, 7.478, 10.672], [7.172, 8.71, 6.66], [9.275, 3.962, 11.79], [6.513, 1.803, 11.107], [8.358, 9.813, 6.291], [4.127, 9.036, 6.166], [3.829, 6.07, 6.084], [2.122, 2.226, 5.784], [5.083, 7.327, 11.49], [4.962, 1.464, 10.782], [5.762, 9.239, 5.994], [9.758, 8.742, 9.274], [0.573, 8.056, 16.954], [9.703, 4.364, 14.861], [7.884, 10.433, 15.55], [4.316, 9.564, 22.599], [0.814, 5.682, 24.079], [2.563, 1.727, 23.702], [0.527, 8.646, 18.907], [7.811, 4.32, 22.609], [5.901, 5.717, 20.003], [2.564, 6.979, 23.707], [9.554, 5.73, 22.127], [7.816, 8.127, 24.134], [9.551, 0.479, 22.116], [0.813, 8.125, 24.129], [6.479, 7.445, 19.312], [0.813, 4.316, 22.604], [7.804, 9.912, 20.485], [9.326, 7.608, 19.53], [2.87, 1.687, 17.968], [6.066, 8.449, 22.318], [5.791, 4.609, 18.363], [2.562, 5.729, 22.123], [2.508, 4.256, 18.323], [9.575, 0.864, 15.149], [7.811, 2.874, 24.131], [7.813, 9.565, 22.599], [9.56, 3.203, 22.315], [9.664, 5.674, 19.879], [9.562, 8.449, 22.315], [0.812, 9.564, 22.6], [7.808, 0.432, 24.073], [0.754, 4.562, 20.534], [7.832, 8.72, 18.559], [2.352, 9.606, 18.38], [9.559, 1.729, 23.701], [6.062, 3.203, 22.317], [2.63, 0.556, 19.86], [6.065, 5.731, 22.125], [4.32, 9.788, 20.441], [8.768, 2.792, 15.671], [1.031, 2.595, 17.764], [7.59, 1.91, 19.733], [4.315, 0.43, 24.072], [2.565, 3.2, 22.312], [0.814, 2.873, 24.124], [9.486, 0.961, 19.91], [6.06, 0.48, 22.113], [4.314, 8.124, 24.129], [9.647, 2.322, 18.396], [2.564, 8.45, 22.315], [9.695, 5.105, 17.985], [6.065, 6.978, 23.712], [7.807, 7.886, 16.878], [4.332, 3.114, 18.484], [6.061, 1.725, 23.702], [5.684, 2.261, 17.244], [4.283, 4.293, 20.448], [0.805, 0.432, 24.072], [6.127, 0.589, 20.031], [5.064, 6.265, 15.235], [2.579, 5.436, 20.045], [1.106, 7.855, 11.676], [2.647, 7.399, 14.786], [0.888, 9.78, 20.521], [7.81, 5.683, 24.089], [9.562, 6.98, 23.711], [4.31, 2.872, 24.131], [4.314, 4.316, 22.606], [2.56, 0.477, 22.119], [4.443, 8.84, 16.128], [4.313, 5.682, 24.081], [4.075, 6.755, 19.988], [5.764, 0.482, 15.812], [1.635, 6.358, 13.076], [10.305, 4.503, 12.918], [1.253, 6.748, 19.213], [0.11, 1.554, 13.509], [9.544, 10.039, 18.488], [0.821, 3.975, 16.151], [4.435, 8.421, 18.553], [8.885, 7.984, 14.994], [6.182, 10.047, 18.266], [1.244, 6.028, 16.906], [1.968, 9.798, 15.882], [7.831, 3.644, 12.528], [10.723, 6.233, 14.841], [3.634, 0.503, 14.617], [8.117, 5.488, 14.871], [7.848, 4.833, 20.287], [6.128, 4.826, 13.995], [7.783, 3.428, 17.851], [4.446, 1.764, 19.94], [10.498, 9.608, 14.833]]}, "notes_on_the_results": {"known_limit": "Where our DFT code holds a lanthanide's 4f shell in the core, it uses pslibrary's PAW files with an added f projector. That projector was set by agreement with VASP, so a repeat in VASP isn't wholly independent. "}, "run_times": ["melt and quench of 2 cells with the learned potential PET-MAD, 64 runs (165 atoms): 2,588 to 6,067 s each on 4 vCPUs (AMD EPYC, Intel Xeon).", "r²SCAN relaxation in our DFT code, 128 runs (165 atoms): 529 to 2,604 s each on 16 vCPUs (AMD EPYC, Intel Xeon).", "HSE06 single point in our DFT code, 4 runs (165 atoms): 817 to 1,322 s each on 16 vCPUs (AMD EPYC, Intel Xeon)."]}